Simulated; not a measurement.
{"formula": "SrCO3", "space_group": "C2/m", "property": "spin–orbit splittings at the band edges", "method": {"name": "r²SCAN with spin–orbit coupling", "program": "dft", "known_error": "In our tests on 11 semiconductors with no atom heavier than tellurium, r²SCAN's split-off energies were typically 5% under the measured ones (in Carrier and Wei, arXiv:cond-mat/0403409), while its gaps are usually too narrow, and its spin splittings have had only one test against measurement (Sakano et al., arXiv:1205.3005)."}, "notes": ["The bands, and so the gap, were made self-consistent with spin–orbit coupling, with no atom moved.", "The crystal has an inversion, which with time reversal keeps every level twofold, so no band's spins are split.", "Coordinates of k are in the reciprocal axes of the conventional cell.", "The remaining notes are on the crystal's structure and ground state.", "The gap in r²SCAN is typically 20 to 30% too narrow, by our tests."], "structure": {"cell": {"a": 6.947, "b": 5.112, "c": 8.234, "beta": 112.91}, "sites": [["Sr", "2a", 0, 0, 0], ["Sr", "2c", 0, 0, 0.5], ["C", "4i", 0.4582, 0, 0.2685], ["O", "4i", 0.3771, 0, 0.591], ["O", "8j", 0.1289, 0.282, 0.802]], "relaxed_in": "r²SCAN", "starting_structure": "a calculated one from the Materials Project"}, "values": {"r²SCAN_gap_without_the_coupling_eV": 4.95, "r²SCAN_gap_with_the_coupling_eV": 4.95, "valence_top_at": "zone-boundary point k = (1, 0, 0)", "conduction_bottom_at": "Γ", "valence_spin_splitting_meV": 0, "valence_spin_splitting_coefficient_α_eV_Å": 0, "conduction_spin_splitting_meV": 0, "conduction_spin_splitting_coefficient_α_eV_Å": 0}, "ground_state": {"method": "r²SCAN", "program": "dft", "energy_above_hull_meV_per_atom": 46, "magnetic_order": "none"}, "notes_on_the_results": {"notes": ["Without the coupling, neither edge is a threefold level that lies clear of the other bands, so no split-off energy is given.", "The remaining notes are on the crystal's structure and ground state.", "The crystal lies 46 meV per atom above another structure of this formula, a measured one (COD 9008198) in space group Pnma."]}, "run_times": {"this_property": ["r²SCAN+SOC single point with band energies (10 atoms, 72 k-points, with a search for the band edges over many further k-points): 5 s on 16 vCPUs (AMD EPYC)."]}}